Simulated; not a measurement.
{"formula": "BaDyCuTe3", "space_group": "Cmcm", "property": "band gap", "method": {"name": "HSE06, without phonons or spin–orbit coupling, but for the values that name the coupling", "program": "our DFT code", "known_error": "In our tests on 80 compounds of Cu or Ag, HSE06 missed the measured gap by 0.35 eV on average, and was usually too narrow."}, "notes": ["Real 4f levels can lie within the gap, and absorb light below it.", "Coordinates of k are in the reciprocal axes of the conventional cell.", "The remaining notes are on the crystal's structure and ground state.", "Dy is calculated as trivalent, with its 4f electrons held in the core, so their moment and levels are left out. Its PAW file is pslibrary's, regenerated with an added f projector that was set by agreement with VASP.", "The ground state's values with spin–orbit coupling are our DFT code's without it, plus the changes that VASP finds in r²SCAN, since our DFT code can't add it with our PAW files that hold 4f electrons in the core."], "caution": "The crystal's structure or ground state is in some doubt; see the notes after the results.", "structure": {"cell": {"a": 4.401, "b": 14.794, "c": 11.325}, "sites": [["Ba", "4c", 0, 0.2507, 0.25], ["Dy", "4a", 0, 0, 0], ["Cu", "4c", 0, 0.5331, 0.25], ["Te", "4c", 0, 0.9305, 0.25], ["Te", "8f", 0, 0.3628, 0.5609]], "relaxed_in": "r²SCAN+rVV10", "starting_structure": "a calculated one from the Materials Project"}, "values": {"band_gap_eV": 1.11, "gap_type": "indirect", "valence_top_at": "Γ", "conduction_bottom_at": "zone-boundary point k = (0, 1, 0)", "least_direct_gap_eV": 1.44, "least_direct_gap_at": "zone-boundary point k = (0, 1, 0)", "band_gap_with_spin_orbit_eV": 0.9, "least_direct_gap_with_spin_orbit_eV": 1.27}, "ground_state": {"method": "r²SCAN+rVV10", "program": "our DFT code", "energy_above_hull_meV_per_atom": 0, "band_gap_eV": 0.71, "band_gap_with_spin_orbit_eV": 0.51, "magnetic_order_without_4f_moments": "none"}, "notes_on_the_results": {"notes": ["The gap with spin–orbit coupling is HSE06's, less the 0.21 eV that the coupling takes from the gap in VASP's r²SCAN on this structure. That is only an estimate, and may be too wide, since VASP's band edges weren't searched for. The least direct gap with it is estimated in the same way. The coupling can't be added in our DFT code, since our PAW files with 4f electrons in the core are only scalar-relativistic.", "The remaining notes are on the crystal's structure and ground state.", "The ground state's band edges weren't searched for again with spin–orbit coupling, so its gap with that may be too wide."]}, "run_times": {"this_property": ["Our DFT code, HSE06 single point with band energies (12 atoms, 48 k-points, bands at 1 k-point): 2.3 min on 16 vCPUs (AMD EPYC).", "Our DFT code, HSE06 single point (12 atoms, 48 k-points): 2.2 min on 16 vCPUs (Intel Xeon).", "Together these used 73 vCPU-minutes."]}}